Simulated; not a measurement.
{"formula": "Pb3Zr2TiO9", "space_group": "Cm", "property": "Seebeck coefficient against doping and temperature", "of": {"carriers": "electrons"}, "method": {"name": "Boltzmann equation at a constant relaxation time, on r²SCAN's bands with spin–orbit coupling", "program": "The DFT code and BoltzTraP2 26.3.1", "known_error": "In our only tests with gaps over 1 eV in r²SCAN, on three oxides and TiCoSb, whose gaps reach 2.2 eV, it fell short of all 14 measured coefficients, typically by a third. Our checks add no k-points between the lines that a note describes, so a value can occasionally be off by several times what they show, above all where many bands cross near an edge, as in a supercell."}, "notes": ["Each mass is that of one parabolic band with as many electrons and the same conductivity or Seebeck coefficient.", "The values without an axis are for grains of all orientations side by side. In so low a symmetry the axes are the conductivity's principal ones, which are found anew at each doping and temperature.", "While one sign of carrier conducts, the coefficient depends on how the relaxation time changes with energy, and not on its length. The second set of values has scattering in proportion to the density of states, which in doped crystals missed measurements by more, nearly always falling short, and sometimes had the wrong sign.", "The highest power factor is sought among the dopings of 10¹⁷ to 10²¹ per cm³ that give the coefficient the carriers' own sign, and leave the Fermi level within 0.5 eV of the gap.", "Doping only moves the Fermi level in the static crystal's bands, which is crude at 10²¹ per cm³. Phonon drag and polarons are left out, and whether the crystal can be so doped or so heated isn't calculated.", "The remaining notes are on the crystal's structure and ground state.", "In a wide-gap oxide of Ti, V, Nb, Ta, Mo or W, the gap in r²SCAN is typically 0 to 15% below the measured edge of absorption, by our tests.", "With spin–orbit coupling a gap in r²SCAN is usually too narrow, so it needn't be nearer the real one than the gap without."], "structure": {"cell": {"a": 5.765, "b": 17.286, "c": 4.225, "beta": 90.87}, "sites": [["Pb", "2a", 0, 0, 0], ["Pb", "4b", -0.0113, 0.3424, -0.0102], ["Zr", "4b", 0.0229, 0.166, 0.4331], ["Ti", "2a", 0.5265, 0, 0.453], ["O", "2a", 0.5393, 0, 0.8726], ["O", "4b", 0.0571, 0.1599, 0.9064], ["O", "4b", 0.2774, 0.4212, 0.3702], ["O", "4b", 0.3041, 0.2434, 0.3782], ["O", "4b", 0.299, 0.0799, 0.3712]], "relaxed_in": "r²SCAN", "starting_structure": "a calculated one from the Materials Project"}, "values": {"net_doping_per_cm3": [1e+18, 1e+19, 1e+20, 1e+21], "seebeck_coefficient_microvolt_per_K": {"300 K": [-422, -239, -149, -82], "600 K": [-638, -443, -271, -129], "900 K": [-725, -527, -335, -160]}, "seebeck_coefficient_with_scattering_by_density_of_states_microvolt_per_K": {"300 K": [-340, -147, 9, -32], "600 K": [-479, -282, -100, -27], "900 K": [-569, -371, -181, -53]}, "seebeck_coefficient_by_axis_microvolt_per_K": {"best conducting": {"300 K": [-392, -203, -202, -83], "600 K": [-682, -485, -301, -128], "900 K": [-738, -540, -344, -154]}, "second": {"300 K": [-472, -295, -73, -90], "600 K": [-559, -364, -194, -140], "900 K": [-676, -479, -346, -173]}, "third": {"300 K": [-410, -227, -146, -60], "600 K": [-640, -445, -277, -117], "900 K": [-735, -538, -294, -166]}}, "conductivity_over_relaxation_time_1e18_per_ohm_m_s": {"300 K": [0.048, 0.45, 2.8, 17], "600 K": [0.024, 0.23, 2.1, 16], "900 K": [0.017, 0.17, 1.7, 14]}, "conductivity_over_relaxation_time_by_axis_1e18_per_ohm_m_s": {"best conducting": {"300 K": [0.067, 0.6, 4.1, 34], "600 K": [0.037, 0.36, 3.5, 31], "900 K": [0.03, 0.3, 3.0, 26]}, "second": {"300 K": [0.047, 0.46, 2.8, 10], "600 K": [0.02, 0.2, 1.5, 9.6], "900 K": [0.011, 0.11, 1.0, 8.9]}, "third": {"300 K": [0.03, 0.28, 1.6, 6.0], "600 K": [0.014, 0.14, 1.2, 6.4], "900 K": [0.011, 0.11, 0.97, 6.4]}}, "fermi_level_above_the_conduction_band_bottom_eV": {"300 K": [-0.06, 0.0, 0.09, 0.2], "600 K": [-0.22, -0.1, 0.02, 0.18], "900 K": [-0.43, -0.25, -0.06, 0.15]}, "conductivity_mass_in_electron_masses": {"300 K": [0.59, 0.63, 1.0, 1.7], "600 K": [1.2, 1.2, 1.4, 1.8], "900 K": [1.6, 1.6, 1.7, 2.0]}, "seebeck_mass_in_electron_masses": {"300 K": [0.57, 0.62, 1.3, 2.9], "600 K": [1.5, 1.6, 1.9, 2.5], "900 K": [2.0, 2.0, 2.1, 2.2]}, "highest_power_factor_over_relaxation_time_1e10_W_per_m_K2_s": {"300 K": 12, "600 K": 27, "900 K": 35}, "doping_at_that_power_factor_per_cm3": {"300 K": 6e+20, "600 K": 7e+20, "900 K": 9e+20}, "seebeck_coefficient_at_that_power_factor_microvolt_per_K": {"300 K": -108, "600 K": -149, "900 K": -168}, "gap_of_these_bands_eV": 2.92}, "ground_state": {"method": "r²SCAN", "program": "dft", "energy_above_hull_meV_per_atom": 27, "magnetic_order": "none"}, "notes_on_the_results": {"notes": ["The bands have a gap of 2.92 eV, against a gap of 3.10 eV without spin–orbit coupling.", "Within 0.3 eV of their bottom, the conduction bands have minima at the zone-boundary point k = (0, 0, 0.5) (one valley), at a point near k = (0, 0, 0.25) (2 valleys, in one spin–orbit branch, 0.12 eV higher), at the zone-boundary point k = (0, 0, 0.5) (one valley, 0.16 eV higher) and at the zone-boundary point k = (0.5, 0.5, 0) (2 valleys, 0.30 eV higher). Here k is in the reciprocal axes of the conventional cell. Valleys with a barrier of under 15 meV between them count as one. Where the coupling parts the spins, a valley that is named for a point may lie beside it. Where two bands cross, the interpolation can make the crossing look like a valley.", "The sums count the calculated bands' states within 1.2 eV of the band edges, with BoltzTraP2's limit on the Fermi function's argument (fd._FD_XMAX) set to 60. For the second set, our script finds the mean squared velocity at each energy in bins of 0.005 meV, on up to eight randomly shifted k-meshes.", "BoltzTraP2 interpolated the bands from 1,044 k-points that symmetry leaves distinct, and misses further points near the edges by about 1 meV. The crystal's lattice planes lie up to 8.6 Å apart, so each k-point near a band edge was put on a line of 16 across the zone, at right angles to those planes. As a check, the sums were repeated with lines of half as many, and with a Fourier series that is smoother from one line to the next, each time with other random shifts. That changes the given tables of Seebeck coefficients and conductivities by 2% or less, with a coefficient's size taken as at least 86 μV/K and at most 500."]}, "run_times": {"this_property": ["r²SCAN+SOC single point with band energies, 3 runs (15 atoms, 48 k-points): from 48 s (bands at 69 k-points) to 2.9 min (bands at 246 k-points) on 16 vCPUs (Intel Xeon), summing to 5.9 min.", "r²SCAN+SOC single point with band energies, 3 runs (15 atoms, 48 k-points, bands at 204 k-points): 2.7 to 7.0 min each on 16 vCPUs (Intel Xeon), summing to 15 min.", "BoltzTraP2, band interpolation and Boltzmann transport, 3 runs (15 atoms, 26 bands): from 35 s (1,044 irreducible k-points) to 38 s (715 irreducible k-points) on 4 vCPUs (AMD EPYC), summing to 1.8 min.", "BoltzTraP2, band interpolation and search for valleys (15 atoms, 26 bands, 438 irreducible k-points): 7 s on 4 vCPUs (AMD EPYC).", "Together these used 5.8 vCPU-hours."]}}